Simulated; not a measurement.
{"formula": "La2Ru2CP2", "space_group": "C2/m", "property": "optical response and colour of a metal", "method": {"name": "r²SCAN", "program": "dft", "known_error": "In our tests on 21 metals, its reflectance near 633 nm missed the measured one by 4 percentage points in the median, but by 19 to 28 in copper, TiN and AuAl₂, and in an earlier test by 38 in VN."}, "notes": ["The spectrum is that of independent particles, without local fields or spin–orbit coupling. The free electrons' damping isn't calculated, but taken as 0.1 eV. The transitions between bands are smeared by 0.1 eV, and their lifetimes, which would smooth peaks and dips, are left out.", "A reflectance is a flat surface's at normal incidence, and the colour is that of its mirror reflection in daylight. They and ε are means over polarisations. The film is free-standing and has that mean ε, and the sunlight is AM1.5G. The sphere is far smaller than the wavelength, and a value for a range is a mean over photon energy.", "r²SCAN misplaces the f levels of La, so the transitions from or to them are unreliable.", "The lowest plasmon is taken as the first energy at which ε₁ rises through zero with an ε₂ under 2, or under 5 if that zero is sharp. The strongest peak of energy loss can lie far higher. Over 8 eV ε₁ often grazes zero, so the plasmon can be many eV wide, and another zero could have counted. Its energy hasn't been tested against measurement."], "values": {"unscreened_plasma_energy_of_free_electrons_eV": 3.19, "least_unscreened_plasma_energy_over_polarisations_eV": 2.42, "polarisation_of_plasmon_and_onset": "in the direction in which the crystal conducts best", "lowest_plasmon_eV": 15.92, "interband_onset_eV": null, "reflectance_percent": {"450 nm": 42, "550 nm": 47, "633 nm": 51, "650 nm": 51}, "permittivity_at_633_nm": {"ε1": 2.2, "ε2": 18}, "interband_ε2": {"0.5 eV": 26, "0.75 eV": 24, "1 eV": 24, "1.25 eV": 25, "1.5 eV": 23, "2 eV": 18, "3 eV": 13, "5 eV": 8.8}, "colour_CIELAB": {"L*": 74, "a*": 0, "b*": 5, "C*": 5}, "sunlight_absorbed_by_an_opaque_piece_percent": 50, "daylight_through_a_10_nm_film_percent": 28, "width_of_hyperbolic_range_eV": 0.0, "absorption_of_a_small_sphere_in_water_um2_per_um3": {"400 to 700 nm": 15, "700 to 1350 nm": 5.0}, "mean_interband_ε2_from_800_to_2500_nm": 24}, "structure": {"cell": {"a": 11.181, "b": 4.024, "c": 6.993, "beta": 125}, "sites": [["La", "4i", 0.436, 0, 0.6831], ["Ru", "4i", 0.1923, 0, 0.0755], ["C", "2a", 0, 0, 0], ["P", "4i", 0.1906, 0, 0.7349]], "relaxed_in": "r²SCAN", "starting_structure": "a calculated one from the Alexandria database"}, "ground_state": {"method": "r²SCAN", "program": "dft", "energy_above_hull_meV_per_atom": 19, "magnetic_order": "none"}, "notes_on_the_results": {"notes": ["The free electrons' plasma energy is 3.19 eV (3.6 along b, 3.4 at 21° from a and 2.4 at 14° from c). The plasmon is given for light polarised in the direction in which the crystal conducts best. That polarisation's ε₁ first rises through zero at 0.90 eV, but with an ε₂ of 20 that is too damped to count as a plasmon. The lowest zero that is sharp, or has little loss, is the plasmon at 15.92 eV.", "For light polarised in the direction in which the crystal conducts best, the ε₂ of the transitions between bands is already over 1 at 0.3 eV, the lowest energy that is looked at, so no onset is given. A clear window, in which it stays under 1 just above the plasmon, is looked for only where the plasmon lies under 5 eV.", "At 633 nm, by axis, ε is −4.6 + 21i at 11° from a, 4.5 + 18i along b and 6.8 + 16i at 24° from c. Depending on the polarisation, the reflectance runs from 46 to 59%, a contrast of 13 points.", "The absorption of a small sphere of it in water has no strong, clear peak between 0.5 and 5 eV, but rises to 45 μm² per μm³ by 5 eV. The sphere's plasmon needs ε₁ near −3.5 and a small ε₂.", "From 5.11 eV to 7.01 eV, ε₁ is negative for one polarisation and positive for another, and that is the widest of several such stretches. But to count as hyperbolic it has to be larger in size than ε₂ in both, and no such range is 0.05 eV wide. Within that stretch it comes nearest at 5.89 eV, where ε is −1.0 + 7.9i at 14° from a and 1.2 + 9.0i at 21° from c."]}, "run_times": {"this_property": ["r²SCAN single point with independent-particle optics (7 atoms, 480 k-points, 240-point k-mesh for the optics, 108 bands, k·p interpolation between the k-points): 95 s on 4 vCPUs (AMD EPYC)."]}}